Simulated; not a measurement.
{"property": "XPS core-level shifts at a defect", "host": "Hf₀.₅Zr₀.₅O₂ in hafnia's polar orthorhombic form, with Hf and Zr in alternate (001) planes", "formula": "HfZrO4", "space_group": "Pc", "defect": "Al on a site of Hf next to Si on a site of Hf", "symbol": "Al_Hf–Si_Hf(-1)", "charge": -1, "series": ["Core-level shifts of Al in Hf₀.₅Zr₀.₅O₂ in hafnia's polar orthorhombic form, with Hf and Zr in alternate (001) planes", "Core-level shifts of Si in Hf₀.₅Zr₀.₅O₂ in hafnia's polar orthorhombic form, with Hf and Zr in alternate (001) planes", "Core-level shifts of the host's atoms around a guest on a site of Hf next to Si on a site of Hf in Hf₀.₅Zr₀.₅O₂ in hafnia's polar orthorhombic form, with Hf and Zr in alternate (001) planes"], "method": "Every value is calculated by DFT, and not measured, in the plane-wave PAW program VASP 6.6.1. The cell has 144 sites, on a lattice from r²SCAN in our DFT code, with one mean-value k-point, a cutoff of 410 eV and the PAW files Al_GW, Hf_sv_GW, O, Si_GW and Zr_sv. The start is the lowest state of this charge in an earlier search of many sites, shapes and spins, in r²SCAN and HSE06. Its relaxation is in the meta-GGA r²SCAN, as a closed shell. That state's bonds, charges and core levels are used to choose at most three atoms, within 5.5 Å of the defect. On that structure, r²SCAN, the screened hybrid HSE06 and the GGA PBEsol give each one's binding energy as the difference of two total energies (ΔSCF), without and with a whole core hole. Its electron leaves the cell, the valence electrons relax, and the atoms and the other core electrons are held. The hole has no spin, and there is no spin–orbit coupling. Such an energy holds a constant of the PAW file, so only its shift is given, from a reference in the same supercell. Our own code aligns each cell with the perfect one by its far atoms' core levels, and takes out the potential of a charged defect's images, as Kumagai and Oba's point charges (Phys. Rev. B 89, 195205) in the crystal's calculated static permittivity. Bader charges are from critic2, with the smooth valence density summed in the whole density's basins, so they can differ from all-electron ones. The warm-ups start from neutral atoms' density, which in a charged cell draws a harmless warning from VASP's mixer (BRMIX).", "definitions": "A positive shift is to a higher binding energy. It's that between two peaks of one sample, with one Fermi level, in the limit of few defects. A defect that moves the Fermi level also moves all the peaks together, which isn't counted. A charged defect's own potential is counted, with no screening by free carriers or by a nearby defect of the other sign. The initial-state part is from the Kohn–Sham core level in the ground state, and the screening part is the rest, which is negative where the electrons screen the hole better than at the reference. The final state is the one that an SCF with a closed shell reached, and there are no satellites, widths or intensities. Few atoms lie beside a dilute defect, so a shift doesn't show that its peak could be seen. A small v is a vacancy.", "lab_check": "This method missed its lab check, whose mark was a mean miss of 25%. On 36 shifts of a host's atom with one or two known bonds changed, r²SCAN's mean miss was 0.63 eV, or 56% of the measured shifts' mean size (59% in HSE06 and 52% in PBEsol). Of the 34 that were measured at 0.3 eV or more, it gave 33 the right sign and 1 almost no shift, but it gave the smaller shift of Si–H in silicon the wrong sign. All are lines of O, C, Si, Ge or As, so no metal's line was checked, and none was measured at a lone defect in a bulk crystal. They are of the same bond at a surface, at an interface or in a film, where its strain, screening and charge differ. Our shift was too large in 13 of the 14 where our defect was charged (mostly O–H), and too small in 15 of the 22 where it was neutral. On 6 shifts between two forms of a guest, mostly in heavily doped or implanted samples, r²SCAN's mean miss was 2.55 eV (89%), with every sign right. Most of that miss is from two shifts in SiO₂ between forms of opposite charge, which it made about 2.5 times too large.", "known_error": "In our tests in r²SCAN, a cell about twice as large moved 35 shifts at 16 charged defects by a mean 0.02 eV (1.5% of their mean size) and at most 0.08, and 12 shifts at 6 neutral ones by a mean 0.04 eV (6%) and at most 0.15, at a deep defect in silicon. A cutoff of 600 eV with harder PAW files for the light elements moved 20 shifts by a mean 0.01 eV (0.7%). Like atoms' core levels in the perfect cells differ by up to 0.04 eV, and mostly by under 0.01, so a shift of under 0.1 eV means little. Searching 61 defects again, with three times the random moves, found a lower state at 7 of their 183 stable charges (4%).", "notes": ["In our tests on a few gas molecules, the frozen core of this PAW file for Al put two Al 2p shifts a mean 0.15 eV (12%) off all-electron ΔSCF's in PySCF.", "In our tests on a few gas molecules, the frozen core of this PAW file for Si made Si 2p shifts about 10% larger than all-electron ΔSCF's in PySCF with bonds to F or Cl, and about 20% with bonds to O."], "lines": [{"line": "Al 2p", "atom": "Al1", "which": "the defect's own Al", "neighbours_in_r²SCAN": "6 O at 1.88 to 2.01 Å", "Bader_charge_in_r²SCAN_e": 2.52, "against": "the line of Al_Hf(-1) in the same crystal", "shift_eV": {"r²SCAN": -0.16, "HSE06": -0.17, "PBEsol": -0.16}, "agreement_between_methods": "The three methods agree on the sign. They span 0.01 eV, or 6% of their mean size.", "parts_in_r²SCAN_eV": {"initial_state": -0.21, "screening": 0.05}, "alignment_and_images_included_in_r²SCAN_eV": -0.03, "reference_sites_in_r²SCAN": [{"neighbours": "6 O at 1.89 to 2.12 Å", "Bader_charge_e": 2.52}], "shift_in_r²SCAN_in_a_cell_of_312_sites_eV": -0.17}, {"line": "Si 2p", "atom": "Si2", "which": "the defect's own Si", "neighbours_in_r²SCAN": "4 O at 1.64 to 1.69 Å", "Bader_charge_in_r²SCAN_e": 3.16, "against": "the line of Si_Hf(0) in the same crystal", "shift_eV": {"r²SCAN": -0.44, "HSE06": -0.47, "PBEsol": -0.42}, "agreement_between_methods": "The three methods agree on the sign. They span 0.05 eV, or 11% of their mean size.", "parts_in_r²SCAN_eV": {"initial_state": -0.43, "screening": -0.01}, "alignment_and_images_included_in_r²SCAN_eV": -0.19, "reference_sites_in_r²SCAN": [{"neighbours": "4 O at 1.62 to 1.71 Å and 1 Zr at 2.93 Å", "Bader_charge_e": 3.17}], "shift_in_r²SCAN_in_a_cell_of_312_sites_eV": -0.46}, {"line": "O 1s", "atom": "O4", "which": "the O whose bonds the defect changes most, or one of several such, which is on or near a site of its own, 1.7 Å from the nearest part of the defect", "neighbours_in_r²SCAN": "1 Si at 1.66 Å, 1 Al at 1.88 Å and 1 Zr at 2.28 Å", "Bader_charge_in_r²SCAN_e": -1.58, "against": "the line of O on the same kind of site in the perfect crystal", "shift_eV": {"r²SCAN": 0.88, "HSE06": 0.86, "PBEsol": 0.82}, "shift_from_the_mean_line_of_all_its_sites_eV": {"r²SCAN": 0.66, "HSE06": 0.62, "PBEsol": 0.59}, "agreement_between_methods": "The three methods agree on the sign. They span 0.06 eV, or 7% of their mean size.", "parts_in_r²SCAN_eV": {"initial_state": 0.25, "screening": 0.63}, "alignment_and_images_included_in_r²SCAN_eV": -0.25, "reference_sites_in_r²SCAN": [{"share": 0.25, "neighbours": "2 Hf at 2.12 to 2.24 Å and 2 Zr at 2.15 to 2.26 Å", "Bader_charge_e": -1.34, "shift_from_the_mean_eV": 0.21}, {"share": 0.25, "neighbours": "2 Hf at 2.13 to 2.25 Å and 2 Zr at 2.13 to 2.26 Å", "Bader_charge_e": -1.34, "shift_from_the_mean_eV": 0.23}, {"is_this_atom's": true, "share": 0.25, "neighbours": "2 Hf at 2.04 to 2.13 Å and 1 Zr at 2.17 Å", "Bader_charge_e": -1.32, "shift_from_the_mean_eV": -0.22}, {"share": 0.25, "neighbours": "2 Zr at 2.04 to 2.16 Å and 1 Hf at 2.13 Å", "Bader_charge_e": -1.32, "shift_from_the_mean_eV": -0.22}], "shift_in_r²SCAN_in_a_cell_of_312_sites_eV": 0.85}], "structure_in_r²SCAN": {"shape": "One Al lies 0.33 Å from a 7-fold site of Hf, with 6 O at 1.88 to 2.01 Å. One Si lies 0.86 Å from a 7-fold site of Hf, with 4 O at 1.64 to 1.69 Å. Those two atoms are 3.17 Å apart.", "largest_force_eV_per_Å": 0.03, "triplet_above_the_closed_shell_at_this_structure_and_k_point_eV": 4.62, "nearest_and_most_shifted_atoms": {"columns": "atom, x, y and z (Å from the defect's middle), Bader charge (e), and initial-state shift (eV; Al 2p, Hf 4f, O 1s, Si 2p and Zr 3d) from its own site in the perfect crystal, or for one of the defect's own atoms from its reference", "rows": ["Al1 1.214 -0.999 0.186 +2.52 -0.21", "Si2 -1.214 0.999 -0.186 +3.16 -0.43", "O3 -2.482 0.122 -0.739 -1.52 +0.40", "O4 0.145 0.235 -0.751 -1.58 +0.25", "O5 -1.146 0.756 1.460 -1.50 +0.50", "O6 -0.927 2.419 -1.054 -1.51 +0.16", "O7 1.488 0.032 1.754 -1.42 -0.33", "O8 1.869 -2.265 -1.175 -1.43 -0.38", "O9 2.243 -2.290 1.264 -1.40 -0.16", "O10 2.686 0.014 -0.665 -1.39 -0.26", "O11 -0.303 -1.950 1.097 -1.42 -0.34", "O12 -0.320 3.180 1.403 -1.29 -0.55", "O13 -0.857 -2.227 -1.442 -1.27 -0.68", "O14 -3.181 2.743 1.295 -1.28 -0.73", "Zr15 0.636 1.607 -2.503 +2.66 -0.01", "Zr16 3.266 -0.970 2.561 +2.66 -0.11", "O17 -3.515 2.891 -1.395 -1.26 -0.67", "Hf18 -4.352 4.037 0.029 +2.65 -0.45"]}, "references": {"Al_Hf(-1)": "One Al lies on a 7-fold site of Hf, with 6 O at 1.89 to 2.12 Å.", "Si_Hf(0)": "One Si lies between the sites, with 4 O at 1.62 to 1.71 Å and 1 Zr at 2.93 Å. A 7-fold site of Hf is empty, 1.30 Å from the Si."}, "primitive_cell_Å": ["0.0000 5.0511 0.0000", "-0.0077 0.0000 5.0781", "5.2654 0.0000 -0.0080"], "supercell_matrix": [[-2, 1, -1], [1, -2, -1], [-1, -2, 1]], "nearest_image_Å": 12.5}, "run_times": ["r²SCAN relaxation in VASP, with core levels and a triplet's single point, 3 runs (144 atoms): 950 to 1,144 s each on 16 vCPUs (AMD EPYC).", "r²SCAN relaxation of the perfect cell in VASP, with core levels (144 atoms): 748 s on 16 vCPUs (AMD EPYC).", "r²SCAN single point in VASP, and its Bader charges in critic2, 4 runs (144 atoms): 155 to 247 s each on 16 vCPUs (AMD EPYC, Intel Xeon).", "r²SCAN single points without a core hole and with each, in VASP, from a semilocal warm-up, 4 runs (144 atoms): 366 to 1,071 s each on 16 vCPUs (AMD EPYC).", "HSE06 single point without a core hole, in VASP, from a semilocal warm-up, 4 runs (144 atoms): 1,121 to 1,790 s each on 16 vCPUs (AMD EPYC, Intel Xeon).", "HSE06 single point with a core hole, in VASP, from a semilocal warm-up, 9 runs (144 atoms): 953 to 1,686 s each on 16 vCPUs (AMD EPYC, Intel Xeon).", "PBEsol single points without a core hole and with each, in VASP, from a semilocal warm-up, 4 runs (144 atoms): 247 to 496 s each on 16 vCPUs (AMD EPYC).", "PBEsol single point without a core hole, in VASP, from a semilocal warm-up (144 atoms): 122 s on 16 vCPUs (AMD EPYC).", "r²SCAN relaxation in VASP, with core levels and a triplet's single point, 3 runs (312 atoms): 4,041 to 6,913 s each on 32 vCPUs (AMD EPYC, Intel Xeon).", "r²SCAN relaxation of the perfect cell in VASP, with core levels (312 atoms): 1,100 s on 32 vCPUs (Intel Xeon).", "r²SCAN single points without a core hole and with each, in VASP, from a semilocal warm-up, 4 runs (312 atoms): 1,473 to 2,034 s each on 32 vCPUs (AMD EPYC, Intel Xeon)."]}